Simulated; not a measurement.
{"title": "Diffusion of Be through Ti, as an interstitial", "series": ["Be in elemental metals, between the sites", "Guests in Ti, between the sites"], "method": "Plane-wave PAW DFT in our DFT code, in a neutral periodic cell of the ideal crystal, of fixed size, at 0 K, with no zero-point energy or spin–orbit coupling. The learned potential PET-OMat-S 1.0 proposed starting structures, and gives none of the values. r²SCAN relaxed them with quicker settings: a 2×2×2 k-mesh, a smearing of 0.2 eV, coarser grids, larger cores for a host's late metals, and plane waves that fade out around 390 eV. r²SCAN's energies are single points at those structures, on a 6×6×5 mesh (interpolated from a coarser one) with that cutoff at 390 eV and a search for lower electronic and magnetic states, and are extrapolated from a smearing of 0.1 eV to none. PBEsol, RPBE and optB86b-vdW gave single points on the coarse mesh, with spin only where r²SCAN has moments and with those structures stretched to each one's own lattice, and take r²SCAN's correction for the mesh.", "search": "The potential found 6 forms and tried 38 paths between them. r²SCAN then made 17 relaxations, screened the saddles that could matter by single points, and made 16 climbing-image elastic bands, from bent starts. No saddle's vibrations were calculated. The search lets the guest push out a host atom that stays near, but adds no other defect to the ideal crystal. This is diffusion through the perfect lattice, while in a real film grain boundaries are often much faster.", "definitions": "The migration barrier is the highest saddle of the lowest path found on which the guest can travel without end, over the defect's lowest form. The highest saddle over the guest's own element is the solution energy plus the barrier. The guest comes from hexagonal close-packed Be. A relaxation volume is by how much the defect would swell the crystal at a fixed shape (which the bulk modulus also assumes), and directions are on the conventional cell's three axes.", "known_errors": "Against measurements, the main method's activation energies, by the lower of both routes, were 24% off on average (0.28 eV, and at worst 56% too low, for Ni in Zr) for 5 fast diffusers in Ti and Zr. Differences between guests in one host were off by 0.26 eV, which is 26% of their mean size, and 6 of the 6 over 0.3 eV had the right sign. That misses our mark for the values. The barrier wasn't checked apart from the other terms. In tests, a final mesh 1.6 times as dense moved 9 barriers by 0.01 eV on average (0.4% of their size, and 0.03 eV at most), and 21 vacancies' formation energies by 0.03 eV on average (1.4% of their size, and 0.13 eV at most). Cells of twice the size moved 14 barriers by 0.09 eV on average (3.0% of their size, and 0.39 eV at most), and 12 vacancies' formation energies by 0.07 eV on average (2.3% of their size, and 0.29 eV at most). VASP in our DFT code's place moved 7 barriers by 0.01 eV on average (0.3% of their size, and 0.02 eV at most), and 4 vacancies' formation energies by 0.01 eV on average (0.3% of their size, and 0.02 eV at most). The search can miss a lower path or form. Of 53 routes that a test searched again, twice as hard and with other potentials, 4 ended with a saddle or a resting form over 0.1 eV lower, and 2 with one that much higher, by up to 23% of the barrier. ", "host": {"name": "Ti", "structure": "hexagonal close-packed", "space_group": "P6_3/mmc (194)", "r²SCAN lattice constants, Å": [2.936, 2.936, 4.639], "r²SCAN bulk modulus, GPa": 117, "supercell": "96 sites, at least 11.74 Å from their images"}, "values": {"migration barrier, eV": {"r²SCAN": 0.53, "PBEsol": 0.44, "RPBE": 0.52, "optB86b-vdW": 0.45}, "solution energy, eV": {"r²SCAN": 1.65, "PBEsol": 1.68, "RPBE": 1.61, "optB86b-vdW": 1.66}, "highest saddle over the guest's own element, eV": {"r²SCAN": 2.17, "PBEsol": 2.12, "RPBE": 2.12, "optB86b-vdW": 2.11}, "highest saddle over the guest on a host's site, eV": {"r²SCAN": 1.88, "PBEsol": 1.85, "RPBE": 1.8, "optB86b-vdW": 1.84}, "directions": "That barrier is for travel along [0 0 1] or any equivalent.", "migration barrier in all three dimensions, eV": {"r²SCAN": 0.55, "PBEsol": 0.5, "RPBE": 0.57, "optB86b-vdW": 0.5}, "agreement": "r²SCAN, PBEsol, RPBE and optB86b-vdW put the migration barrier from 0.44 to 0.53 eV, a spread of 17% of r²SCAN's value."}, "rates": {"about": "Each is log₁₀ of a rate in s⁻¹, as ν exp(−E/kT) with that functional's energy. ν is 6.5 THz, the frequency in a sine-shaped well of the limiting hop's r²SCAN height, length and mass. That leaves out the entropy and the number of equivalent hops, which can add two or more decades, and an error of 0.1 eV is 0.75 decades at 400 °C.", "one interstitial's passages over the highest saddle": {"100 °C": {"r²SCAN": 5.7, "PBEsol": 6.9, "RPBE": 5.8, "optB86b-vdW": 6.7}, "400 °C": {"r²SCAN": 8.9, "PBEsol": 9.5, "RPBE": 8.9, "optB86b-vdW": 9.4}, "800 °C": {"r²SCAN": 10.3, "PBEsol": 10.7, "RPBE": 10.4, "optB86b-vdW": 10.7}}}, "the lowest form, in r²SCAN": {"form": "The guest lies off the sites, 1.73 Å from the nearest.", "guest's nearest atoms' distances, Å": {"Ti": [2.22, 2.22, 2.32, 2.32, 2.44, 2.45]}, "guest's moment, μB": 0.0, "relaxation volume, Å³": 11.1, "atoms around the guest (x y z from it, Å)": "Ti 1.18 -1.11 -1.52; Ti 1.17 1.12 1.52; Ti -0.63 -1.79 1.33; Ti -0.64 1.80 -1.32; Ti -1.98 -0.80 -1.19; Ti -1.97 0.82 1.19; Ti 2.27 -1.55 1.02; Ti 2.26 1.57 -1.02"}, "the highest saddle, in r²SCAN": {"on a hop in which": "the guest moves 2.51 Å", "guest's nearest atoms' distances, Å": {"Ti": [2.15, 2.15, 2.15, 2.76, 2.76, 2.76]}, "guest's moment, μB": 0.0, "relaxation volume, Å³": 10.6, "atoms around the guest (x y z from it, Å)": "Ti 0.00 -2.15 -0.05; Ti -1.86 1.08 -0.05; Ti 1.86 1.08 -0.05; Ti -1.44 -0.83 2.20; Ti 1.44 -0.83 2.20; Ti 0.00 1.67 2.20; Ti 1.44 -0.83 -2.27; Ti 0.00 1.67 -2.27; Ti -1.45 -0.83 -2.27; Ti -2.96 -1.71 -0.04; Ti 2.97 -1.71 -0.04; Ti 0.00 3.43 -0.04"}, "path": {"about": "Energies here are r²SCAN's with the quicker settings, over form A, which is the lowest with the final ones. These hops can be repeated without end, and each round advances the guest by 2.32 Å along [0 0 1] on average.", "forms": {"A": {"energy, eV": 0.0, "form": "The guest lies off the sites, 1.73 Å from the nearest."}}, "hops": [{"from": "A", "to": "A", "in which": "the guest moves 2.51 Å", "top, eV": 0.49}]}, "run_times": ["r²SCAN relaxation of the perfect supercell, in our DFT code (96 atoms): 96 s on 16 vCPUs (AMD EPYC).", "r²SCAN single points at the full cutoff, on the fine mesh with a search for lower electronic states, and on the coarse mesh, in our DFT code (96 atoms): 514 s on 16 vCPUs (AMD EPYC).", "single points in PBEsol, RPBE, optB86b-vdW, in our DFT code (96 atoms): 118 s on 8 vCPUs (AMD EPYC).", "relaxations of a reference crystal or molecule in each functional, in our DFT code, 4 runs (2 atoms): 5 to 12 s each on 8 vCPUs (AMD EPYC).", "a search for forms and paths with the learned potential PET-OMat-S 1.0, which only proposes structures (97 atoms): 321 s on 8 vCPUs (AMD EPYC).", "a stretch of the search for the lowest path, which is many r²SCAN relaxations and elastic bands, in our DFT code (97 atoms): 479 s on one H100.", "r²SCAN single points at the full cutoff, on the fine mesh with a search for lower electronic states, and on the coarse mesh, in our DFT code, 3 runs (97 atoms): 40 to 64 s each on one H100.", "single points in PBEsol, RPBE, optB86b-vdW, in our DFT code (97 atoms): 25 s on one H100."]}